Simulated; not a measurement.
{"formula": "Hf3Mn7Fe2", "space_group": "R-3m", "property": "electric field gradients and quadrupole couplings", "method": {"name": "r²SCAN", "program": "dft", "known_error": "In our tests on 74 crystals, none a known magnet or with a U, 83 quadrupole couplings lay typically 10% from the measured ones, but small ones can be far off, and in four salts with nearly degenerate d orbitals Fe's Mössbauer splittings were mostly 1.6 to 3 times too large."}, "notes": ["The gradients are for atoms at rest. Vzz is the tensor's principal value of largest size. A coupling is the size of eQVzz/h, for the isotope's tabulated quadrupole moment Q (Stone, IAEA, INDC(NDS)-0833, 2021). A site's number counts its element's sites in the structure's order.", "Spin–orbit coupling is left out, which can move the gradients at and beside Hf. In our tests it moved some heavy elements' by next to nothing, and Bi's in Bi₂Se₃ by over half.", "The remaining notes are on the crystal's structure and ground state.", "r²SCAN puts the magnetic metals Cr, Fe and Co too low in energy beside many of their compounds, so one that has been made can seem unstable, most of all where that element is among its competing phases.", "A non-collinear magnetic order, of which none was calculated, may be lower.", "r²SCAN can give a metal moments that are too large, or that the real one lacks, and can choose the wrong order.", "r²SCAN's large moments on Mn made several metals' volumes over 5% too large in our tests."], "caution": "Some of these results are doubtful; see the notes after them.", "values": {"sites": {"Hf1": {"Vzz_1e21_V_per_m2": -16.5, "asymmetry": 0.7, "isotope": "177Hf", "quadrupole_coupling_size_MHz": 1346, "highest_NQR_line_MHz": 273}, "Hf2": {"Vzz_1e21_V_per_m2": -11.3, "asymmetry": 0.31, "isotope": "177Hf", "quadrupole_coupling_size_MHz": 917, "highest_NQR_line_MHz": 195}, "Mn1": {"Vzz_1e21_V_per_m2": -1.86, "asymmetry": 0.93, "Vzz_axis": "along c", "isotope": "55Mn", "quadrupole_coupling_size_MHz": 14.9, "highest_NQR_line_MHz": 3.98}, "Mn2": {"Vzz_1e21_V_per_m2": 4.0, "asymmetry": 0.45, "isotope": "55Mn", "quadrupole_coupling_size_MHz": 31.9, "highest_NQR_line_MHz": 9.24}, "Fe": {"Vzz_1e21_V_per_m2": -4.95, "asymmetry": 0.32}}}, "structure": {"cell": {"a": 5.02, "c": 24.386}, "sites": [["Hf", "3a", 0, 0, 0], ["Hf", "6c", 0, 0, 0.1427], ["Mn", "3b", 0, 0, 0.5], ["Mn", "18h", 0.1647, 0.8353, 0.2525], ["Fe", "6c", 0, 0, 0.334]], "relaxed_in": "r²SCAN", "starting_structure": "a calculated one from the Alexandria database"}, "ground_state": {"method": "r²SCAN", "program": "dft", "energy_above_hull_meV_per_atom": 128, "magnetic_order": "antiferromagnetic", "kind_of_order_is_decided_in_this_method": false}, "notes_on_the_results": {"notes": ["By Löwdin's projections, Mn1's d orbitals hold 5.70 electrons, and dxy + dx²−y² − (dxz + dyz)/2 − dz² is −0.02, with z along the axis of Vzz; Mn2's d orbitals hold 5.79 electrons, and dxy + dx²−y² − (dxz + dyz)/2 − dz² is +0.07, with z along the axis of Vzz. These counts move charge from anions to cations, so they compare only between sites with like neighbours, and to about 0.03 electron. A positive imbalance makes Vzz more positive, but uneven p orbitals, which aren't counted, often outweigh it.", "At Hf1, Hf2 and Fe, a coarser mesh of k-points may change the gradient by up to a quarter, or by 0.04 × 10²¹ V/m² where it is small.", "The gradients are those of the magnetic state, whose order, uneven filling of the orbitals or slight distortion can give a site a gradient or an asymmetry that the structure's symmetry forbids. Where it makes a site's atoms differ, the largest is given. Vzz runs from +2.59 to +4.00 at Mn2, from −11.3 to +3.5 at Hf2 and from −4.95 to −4.13 at Fe. An NQR line leaves out the hyperfine field of that order, which would split it.", "Where the asymmetry is near 1, Vzz's sign and axis say little.", "The remaining notes are on the crystal's structure and ground state.", "The magnetic order is undecided, since the lowest states are too close to rank with confidence.", "In its magnetic order, a distortion strains the crystal by up to 2.4% and shifts atoms by up to 0.07 Å, which is averaged out in the structure that is given."]}, "run_times": {"this_property": ["r²SCAN single point with electric field gradients, 2 runs (24 atoms, spin-polarised): 8.0 min (300 k-points) and 19 min (588 k-points) on 16 vCPUs (AMD EPYC).", "r²SCAN single point (24 atoms, 289 k-points, spin-polarised): 7.4 min on 16 vCPUs (AMD EPYC).", "Together these used 9.1 vCPU-hours."]}}